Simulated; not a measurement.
{"material": "amorphous Hf₀.₈Si₀.₂O₂ on monolayer WSe₂", "family": "amorphous insulators on monolayer channels", "design": {"channel": "WSe2", "host": "Hf", "guest": "Si", "share": 0.2, "nitrogen": 0}, "what": "one cell of amorphous Hf₀.₈Si₀.₂O₂", "formula": "Hf28O70Si7", "method": "Quenched from the melt with the learned potential PET-MAD, which also gave the vibrations, and relaxed with its cell in r²SCAN (our DFT code). The gap with vibrations is from one snapshot, so its difference from the gap at rest is noisy. A gap is at Γ. It passes over one filled level for every 20 anions, and up to as many empty ones that are spread over fewer than ten atoms. The optical permittivity is from r²SCAN in VASP.", "check_against_measurements": {"summary": "This method failed its check, against 20 barriers for holes by photoemission on MoS₂ and WS₂ of one or more layers. A change of insulator was 1.31 eV off (root mean square), where 0.5 was allowed and predicting no change gives 1.28. The values were 1.0 eV off, and the worst, one each of TiO₂ and ZnO, 2.5 eV. Three changes of channel on silica were 0.95 eV off, against 0.57. Six conduction edges by internal photoemission were from 0.4 eV too low to 1.4 eV too high. These figures are from before hydrogen was tethered to the anions in the melt. The channel's gap, which the barrier for electrons subtracts, is unchecked, as are the density, the permittivity and the bonds.", "properties": {}}, "caveats": ["By our own rule, a cell is partly crystallised if its cations' strongest Bragg peak is over half a perfect crystal's. Glassy ones have 0.15 to 0.4 of it, and some lie between.", "The hybrid's gaps of these glasses can miss those of real films by about 2 eV either way. Silica's is 9.9 eV against a measured 8.9 (Afanas'ev and Stesmans, 2000)."], "quench_ps": 14.1, "partly_crystallised": false, "density_g_cm3": 7.27, "optical_permittivity_zz": 3.498, "gap_ev": {"r2scan": 4.672, "hse06": 5.751, "dielectric_dependent_pbe0": 6.853, "dielectric_dependent_pbe0_with_vibrations": 6.481}, "cations": {"Hf": {"anions_around": 6.429, "median_bond_angstrom": 2.122}, "Si": {"anions_around": 4.143, "median_bond_angstrom": 1.64}}, "largest_force_left_ev_angstrom": 0.015, "structure_from_learned_potential": {"lattice_angstrom": [[11.337, 0.0, 0.0], [0.0, 11.337, 0.0], [0.0, 0.0, 11.337]], "sites_fractional": [["Hf", 0.4072, 0.0548, 0.6535], ["O", 0.9796, 0.2252, 0.0098], ["Hf", 0.592, 0.5476, 0.2876], ["Si", 0.384, 0.7438, 0.758], ["Hf", 0.7934, 0.8949, 0.8856], ["O", 0.9336, 0.3161, 0.4402], ["O", 0.4648, 0.9609, 0.4965], ["Hf", 0.9714, 0.8529, 0.1474], ["Si", 0.9497, 0.4449, 0.4993], ["O", 0.6994, 0.7207, 0.2791], ["Hf", 0.5095, 0.6719, 0.9735], ["O", 0.7473, 0.6084, 0.7296], ["O", 0.8247, 0.7096, 0.5247], ["O", 0.8184, 0.0664, 0.2924], ["O", 0.4452, 0.1051, 0.9837], ["O", 0.3128, 0.0128, 0.3409], ["O", 0.5679, 0.4603, 0.6432], ["Hf", 0.3513, 0.5051, 0.1172], ["O", 0.051, 0.4901, 0.589], ["O", 0.7923, 0.8693, 0.709], ["O", 0.8639, 0.5695, 0.9052], ["Hf", 0.6733, 0.5689, 0.564], ["O", 0.1144, 0.2156, 0.6063], ["Hf", 0.1811, 0.6195, 0.6388], ["Hf", 0.2044, 0.0612, 0.1995], ["O", 0.4196, 0.8606, 0.6815], ["Si", 0.0979, 0.0748, 0.6147], ["O", 0.6018, 0.3209, 0.8787], ["O", 0.6873, 0.7374, 0.9281], ["O", 0.884, 0.0444, 0.9244], ["O", 0.3091, 0.9192, 0.1202], ["O", 0.2665, 0.4663, 0.684], ["O", 0.8987, 0.8416, 0.313], ["O", 0.7308, 0.9154, 0.4734], ["Hf", 0.2423, 0.296, 0.7031], ["O", 0.6527, 0.9787, 0.9266], ["O", 0.7043, 0.2045, 0.0472], ["Hf", 0.4576, 0.7735, 0.5128], ["Hf", 0.2684, 0.7733, 0.2077], ["O", 0.0912, 0.5724, 0.9834], ["O", 0.5356, 0.62, 0.4398], ["O", 0.3999, 0.5322, 0.9475], ["Hf", 0.179, 0.8906, 0.4474], ["Hf", 0.5918, 0.1367, 0.8955], ["O", 0.3537, 0.6747, 0.6105], ["Hf", 0.3259, 0.9638, 0.9426], ["O", 0.0427, 0.0461, 0.7415], ["O", 0.7885, 0.4558, 0.11], ["Hf", 0.9221, 0.5303, 0.7375], ["O", 0.0266, 0.4503, 0.1482], ["O", 0.2141, 0.0998, 0.0197], ["O", 0.8031, 0.9282, 0.1187], ["O", 0.4096, 0.81, 0.9013], ["Si", 0.0752, 0.5927, 0.1288], ["Hf", 0.7231, 0.9132, 0.2933], ["O", 0.1275, 0.8864, 0.2754], ["O", 0.9959, 0.3989, 0.813], ["O", 0.2204, 0.9983, 0.5848], ["O", 0.2442, 0.7113, 0.7899], ["O", 0.8966, 0.2476, 0.2224], ["Hf", 0.8518, 0.1158, 0.0998], ["O", 0.1003, 0.1496, 0.306], ["O", 0.3213, 0.2008, 0.1849], ["O", 0.5539, 0.1004, 0.7323], ["Hf", 0.0618, 0.3758, 0.9712], ["Hf", 0.0946, 0.7421, 0.9038], ["O", 0.1301, 0.7445, 0.5201], ["O", 0.0267, 0.0181, 0.1102], ["O", 0.4969, 0.1576, 0.3666], ["O", 0.963, 0.5263, 0.3809], ["O", 0.3783, 0.3129, 0.8326], ["Hf", 0.6428, 0.3828, 0.0499], ["O", 0.8344, 0.4665, 0.5846], ["Hf", 0.4588, 0.288, 0.2584], ["Hf", 0.3202, 0.2434, 0.9895], ["O", 0.2304, 0.3883, 0.048], ["Hf", 0.8564, 0.6762, 0.3507], ["O", 0.9585, 0.6584, 0.1915], ["Hf", 0.9509, 0.149, 0.3796], ["O", 0.1548, 0.9106, 0.9094], ["O", 0.0203, 0.0249, 0.4996], ["O", 0.7429, 0.5171, 0.3774], ["Hf", 0.0617, 0.0829, 0.912], ["O", 0.204, 0.589, 0.201], ["O", 0.3589, 0.2145, 0.6066], ["Si", 0.4557, 0.0213, 0.3648], ["O", 0.4863, 0.6453, 0.7883], ["O", 0.4152, 0.4593, 0.2842], ["O", 0.3239, 0.7852, 0.3826], ["O", 0.3085, 0.0625, 0.7989], ["O", 0.4589, 0.3417, 0.0794], ["O", 0.9386, 0.8072, 0.9621], ["O", 0.1236, 0.7531, 0.0895], ["Hf", 0.8826, 0.414, 0.2449], ["O", 0.1622, 0.2506, 0.8713], ["O", 0.5473, 0.9452, 0.2842], ["Hf", 0.4912, 0.447, 0.7998], ["O", 0.6289, 0.526, 0.9129], ["O", 0.6217, 0.7512, 0.5936], ["O", 0.3935, 0.6896, 0.1175], ["Si", 0.7481, 0.8244, 0.5809], ["O", 0.621, 0.3639, 0.2415], ["O", 0.5607, 0.5556, 0.1149], ["Si", 0.7358, 0.614, 0.8727], ["O", 0.0365, 0.6634, 0.7479]]}, "structure_after_r2scan": {"lattice_angstrom": [[11.209, 0.034, -0.093], [0.034, 11.385, -0.174], [-0.093, -0.174, 11.305]], "sites_fractional": [["Hf", 0.3976, 0.0633, 0.6577], ["O", 0.9703, 0.2261, 0.0017], ["Hf", 0.5937, 0.55, 0.286], ["Si", 0.3897, 0.7485, 0.7587], ["Hf", 0.7896, 0.8853, 0.8884], ["O", 0.9308, 0.322, 0.4325], ["O", 0.4648, 0.968, 0.5018], ["Hf", 0.975, 0.8525, 0.147], ["Si", 0.9599, 0.4491, 0.4915], ["O", 0.6982, 0.7179, 0.2749], ["Hf", 0.5136, 0.6676, 0.9728], ["O", 0.7607, 0.6101, 0.735], ["O", 0.829, 0.7115, 0.5231], ["O", 0.8146, 0.0664, 0.2937], ["O", 0.4484, 0.1062, 0.9884], ["O", 0.31, 0.0178, 0.3471], ["O", 0.575, 0.4631, 0.6431], ["Hf", 0.3512, 0.5055, 0.1141], ["O", 0.0705, 0.4844, 0.5789], ["O", 0.7991, 0.8707, 0.7108], ["O", 0.8657, 0.5236, 0.9019], ["Hf", 0.6774, 0.5712, 0.5666], ["O", 0.0944, 0.2163, 0.6042], ["Hf", 0.1903, 0.6227, 0.6356], ["Hf", 0.2051, 0.0659, 0.2026], ["O", 0.4222, 0.8654, 0.685], ["Si", 0.0886, 0.0756, 0.6132], ["O", 0.5816, 0.3149, 0.8784], ["O", 0.7012, 0.72, 0.9389], ["O", 0.8795, 0.036, 0.9243], ["O", 0.3152, 0.9248, 0.126], ["O", 0.2907, 0.4744, 0.6892], ["O", 0.8978, 0.8413, 0.3122], ["O", 0.7278, 0.9119, 0.4737], ["Hf", 0.2181, 0.312, 0.7081], ["O", 0.6432, 0.9668, 0.92], ["O", 0.7035, 0.2034, 0.0413], ["Hf", 0.4624, 0.7811, 0.5149], ["Hf", 0.2718, 0.7784, 0.2056], ["O", 0.0879, 0.5735, 0.9885], ["O", 0.5408, 0.6247, 0.4403], ["O", 0.397, 0.5318, 0.9434], ["Hf", 0.1774, 0.8913, 0.4483], ["Hf", 0.5934, 0.1313, 0.8952], ["O", 0.3599, 0.6798, 0.608], ["Hf", 0.329, 0.9629, 0.9484], ["O", 0.0348, 0.0456, 0.7385], ["O", 0.7779, 0.461, 0.1153], ["Hf", 0.9357, 0.5257, 0.7354], ["O", 0.0179, 0.4449, 0.1484], ["O", 0.2121, 0.098, 0.0226], ["O", 0.8017, 0.9248, 0.1159], ["O", 0.4154, 0.8101, 0.9046], ["Si", 0.0706, 0.5797, 0.1332], ["Hf", 0.7228, 0.9139, 0.2925], ["O", 0.1257, 0.8883, 0.2766], ["O", 0.0479, 0.4087, 0.7959], ["O", 0.2153, 0.0022, 0.5879], ["O", 0.249, 0.7146, 0.7886], ["O", 0.8939, 0.2433, 0.2208], ["Hf", 0.8508, 0.112, 0.0985], ["O", 0.0989, 0.1524, 0.3112], ["O", 0.319, 0.2039, 0.1886], ["O", 0.5514, 0.1062, 0.7293], ["Hf", 0.0584, 0.3737, 0.9688], ["Hf", 0.101, 0.7433, 0.9069], ["O", 0.1335, 0.745, 0.5205], ["O", 0.0241, 0.0201, 0.1123], ["O", 0.4934, 0.1639, 0.3731], ["O", 0.9676, 0.5287, 0.3746], ["O", 0.3582, 0.3173, 0.8335], ["Hf", 0.6337, 0.3795, 0.0448], ["O", 0.8475, 0.4737, 0.5807], ["Hf", 0.4574, 0.2924, 0.2631], ["Hf", 0.3179, 0.2387, 0.9855], ["O", 0.2249, 0.3861, 0.0469], ["Hf", 0.8585, 0.6779, 0.3482], ["O", 0.9649, 0.6636, 0.1891], ["Hf", 0.9492, 0.1514, 0.3822], ["O", 0.1557, 0.9119, 0.9046], ["O", 0.0147, 0.0205, 0.4952], ["O", 0.7459, 0.5168, 0.3769], ["Hf", 0.0591, 0.0793, 0.9099], ["O", 0.2024, 0.5923, 0.1992], ["O", 0.3359, 0.2193, 0.6174], ["Si", 0.4546, 0.0274, 0.3709], ["O", 0.4883, 0.6452, 0.7879], ["O", 0.4149, 0.4648, 0.2844], ["O", 0.3266, 0.7907, 0.3841], ["O", 0.3112, 0.0621, 0.8087], ["O", 0.4531, 0.3411, 0.0822], ["O", 0.9404, 0.7994, 0.9602], ["O", 0.1345, 0.7703, 0.0838], ["Hf", 0.8706, 0.4084, 0.2477], ["O", 0.1546, 0.239, 0.8723], ["O", 0.5454, 0.9499, 0.2879], ["Hf", 0.472, 0.4477, 0.7879], ["O", 0.6265, 0.5179, 0.9068], ["O", 0.6264, 0.7524, 0.601], ["O", 0.3954, 0.69, 0.1165], ["Si", 0.7521, 0.8254, 0.5819], ["O", 0.622, 0.3621, 0.2427], ["O", 0.5542, 0.5488, 0.1119], ["Si", 0.7429, 0.5948, 0.8764], ["O", 0.04, 0.6618, 0.746]]}, "run_times": ["r²SCAN and HSE06 on the channel in our DFT code, 2 runs (3 to 12 atoms): 24 to 45 s each on 16 vCPUs (AMD EPYC, Intel Xeon).", "melt, quench and vibrations of the glass with PET-MAD, 6 runs (105 atoms): 2,193 to 2,435 s each on 4 vCPUs (AMD EPYC).", "r²SCAN relaxation of the glass in our DFT code, 6 runs (105 atoms): 224 to 977 s each on 16 vCPUs (AMD EPYC, Intel Xeon).", "levels of the glass in our DFT code, once with HSE06 and twice with dielectric-dependent PBE0, 6 runs (105 atoms): 405 to 776 s each on 16 vCPUs (AMD EPYC, Intel Xeon).", "melt and quench of the film with PET-MAD, 16 runs (132 atoms): 1,550 to 3,351 s each on 4 vCPUs (AMD EPYC).", "relaxation of the sheet on the film with PET-MAD and D3, 16 runs (168 atoms): 387 to 884 s each on 4 vCPUs (AMD EPYC).", "r²SCAN+rVV10 relaxation of the stack in our DFT code, 15 runs (168 atoms): 100 to 203 s each on 16 vCPUs (AMD EPYC, Intel Xeon).", "r²SCAN+rVV10 relaxation of the stack in our DFT code, with no result as it stopped with an error, 2 runs: 233 to 265 s each on 16 vCPUs (AMD EPYC, Intel Xeon)."]}